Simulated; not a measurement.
{"formula": "MgZrN2", "space_group": "R-3m", "property": "point defect", "of": {"defect": "interstitial H"}, "method": {"name": "DD-RSH-CAM supercell at one k-point, with the atoms held where r²SCAN left them after a search in PBEsol, and corrected for its size", "program": "VASP 6.6.1, with our DFT code for the band gap and the permittivities, and pydefect 0.10.1 for the correction", "known_error": "Hydrogen's levels were 0.13 eV from measured ones on average in eight semiconductors."}, "notes": ["Charges from +1 to −1 were calculated, in a supercell of 60 atoms whose images lie 9.6 Å apart. There, at one mean-value k-point, away from Γ, VASP relaxed ten defect structures with PBEsol, and then, with r²SCAN, the best at each charge that the defect held. A relaxation stops, often at its first step in the second functional, once it is predicted to gain under 4 meV more in the first or 8 meV in the second, and that gain is counted. One that runs out of steps may have up to 50 meV left. The size correction (after Kumagai and Oba) uses a static permittivity of 24 to 62 by axis.", "Only its likeliest places were calculated, so a lower one may have been missed. Only the nearest neighbours are listed, so longer bonds may be left out.", "A shallow level's depth isn't the hybrid's own, since the model takes its mass and permittivity from the study in r²SCAN.", "The remaining notes are on the crystal's structure and ground state.", "The gap in r²SCAN is typically 20 to 30% too narrow, by our tests."], "caution": "Some of these results are doubtful; see the notes after them.", "structure": {"cell": {"a": 3.214, "c": 15.383}, "sites": [["Mg", "3a", 0, 0, 0], ["Zr", "3b", 0, 0, 0.5], ["N", "6c", 0, 0, 0.2461]], "relaxed_in": "r²SCAN", "starting_structure": "a calculated one from the Alexandria database"}, "values": {"host_band_gap_eV": 2.23, "stable_charges": [1, 0], "transition_levels": [{"charges": "+1/0", "above_valence_band_eV": 2.23, "below_conduction_band_eV": 0.0, "kind": "shallow donor"}]}, "ground_state": {"method": "r²SCAN", "program": "our DFT code", "energy_above_hull_meV_per_atom": 11, "magnetic_order": "none"}, "notes_on_the_results": {"notes": ["VASP then ran DD-RSH-CAM on two of the defect's structures and on the perfect cell, with the atoms held. Those are the states that were stable in r²SCAN or might become so, and the hybrid hasn't tested any other charge. The valence-band top is the perfect cell's highest level, moved by r²SCAN's step from its k-point to the true top, and the gap of 2.2 eV is DD-RSH-CAM's by our DFT code. DD-RSH-CAM's share of exact exchange falls from 100% at short range to 13% at long range, which is the inverse of the crystal's electronic permittivity, and is half way between at 0.3 Å. Where a band edge is made of d levels whose shell isn't full, DD-RSH-CAM's gap can be far too wide: by 1 to 3 eV in the monoxides from MnO to NiO (Liu et al., 2020, J. Phys.: Condens. Matter 32, 015502). In our tests it is 0.7 eV too wide in TiO₂, whose shell is empty, and in LiCoO₂, whose cobalt has no moment, it is 6.5 eV where HSE06 gives 4.2.", "As the Fermi level rises through the gap, the defect's charge goes from +1 to 0. (+1/0) is shallow: no deeper state of its electron was found, and a hydrogen-like model with a calculated band mass of 0.38 free-electron masses binds it by under 0.01 eV. No negative state was found to be stable in the gap.", "Counting from the valence-band top, the study from r²SCAN's energies, in HSE06's gap of 2.0 eV, has (+1/0) shallow, under 0.01 eV from the conduction-band bottom by a hydrogen-like model.", "At a charge of +1, it has 1 N at 1.03 Å.", "In DD-RSH-CAM some of the charge is in a band at a charge of 0, so that state is left out.", "These further numbers aren't settled. A state at a charge of 0 isn't counted, since some of the charge is in a band. If it is counted, then by DD-RSH-CAM's own states, at +1 and 0, (+1/0) lies 0.66 eV inside the conduction band. The energy of so spread an electron depends on the cell. At its one k-point, the perfect crystal's lowest empty level lies 1.02 eV above the conduction-band bottom, and the electron gains up to 0.27 eV by exchange with itself.", "The remaining notes are on the crystal's structure and ground state.", "The crystal lies 11 meV per atom above another structure of this formula, one from the Materials Project in space group I4_1/amd."]}, "run_times": {"this_property": ["Our DFT code, r²SCAN DFPT permittivity and Born charges with their ground state (4 atoms, 338 k-points, further k-points of its own for the field's response): 17 s on 4 vCPUs (AMD EPYC).", "Our DFT code, RPA@r²SCAN dielectric matrix at one q-point with its ground state (4 atoms, 16 k-points, 412 empty bands, 150 eV screening cutoff): 3 s on 4 vCPUs (Intel Xeon).", "Our DFT code, DD-RSH-CAM single point (4 atoms, 432 k-points): 12 s on 16 vCPUs (AMD EPYC).", "Our DFT code, DD-RSH-CAM's screened stand-in single point with band energies (4 atoms, 432 k-points, bands at 2 k-points): 28 s on 16 vCPUs (AMD EPYC).", "Our DFT code, r²SCAN single point (4 atoms, 196 k-points): 5 s on 4 vCPUs (AMD EPYC).", "Our DFT code, HSE06 single point with band energies (4 atoms, 432 k-points, bands at 2 k-points): 21 s on 16 vCPUs (AMD EPYC).", "Our DFT code, r²SCAN single point with band energies (4 atoms, 500 k-points, bands at 4 k-points): 5 s on 4 vCPUs (AMD EPYC).", "Our DFT code, r²SCAN DFPT Γ-point phonons, permittivity and Born charges with their ground state (4 atoms, 338 k-points, further k-points of its own for the field's response): 26 s on 4 vCPUs (AMD EPYC).", "pydefect, finite-size charge corrections, 12 runs: 2 s each on 4 vCPUs, summing to 24 s.", "Its runs, timed or not, include those on the perfect crystal, and the semilocal search for the defect's structures."]}}